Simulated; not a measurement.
{"formula": "CaFeSn(PO4)3", "space_group": "R3c", "property": "band gap and magnetic moments under pressure", "method": {"name": "r²SCAN+U (U = 2.5 eV on Fe), from cells of slightly less and more volume with the shape and atoms relaxed, at 0 K", "program": "dft", "known_error": "In our tests of r²SCAN on nine mostly stiff crystals without moments, the gap's dE/d ln V was on average 1.0 eV from the measured one and its dE/dP 7 meV per GPa, though a soft crystal's error per GPa can be many times that, and those tests say nothing of a magnet's slopes."}, "notes": ["The slopes leave out spin–orbit coupling, which can change them.", "The remaining notes are on the crystal's structure and ground state.", "In our tests on oxides, the gap in r²SCAN with a U missed measured ones by 0.5 eV on average, and was about as often too wide as too narrow.", "r²SCAN+U can choose the wrong magnetic order, or give one to a crystal that really has none."], "structure": {"cell": {"a": 8.639, "c": 21.997}, "sites": [["Ca", "6a", 0, 0, -0.0001], ["Fe", "6a", 0, 0, 0.1445], ["Sn", "6a", 0, 0, 0.35], ["P", "18b", 0.0013, 0.2936, 0.246], ["O", "18b", 0.0072, 0.1973, 0.1894], ["O", "18b", 0.0172, 0.184, 0.9134], ["O", "18b", 0.1423, 0.4566, 0.9719], ["O", "18b", 0.1686, 0.4789, 0.2472]], "relaxed_in": "r²SCAN+U (U = 2.5 eV on Fe)", "starting_structure": "a calculated one from the Materials Project"}, "values": {"gap_slope_with_pressure_meV_per_GPa": 38.9, "gap_slope_with_log_volume_eV": -5.15, "least_direct_gap_slope_with_log_volume_eV": -5.12, "log_moment_slope_with_log_volume": 0.02, "hydrostatic_bulk_modulus_GPa": 132}, "ground_state": {"method": "r²SCAN+U", "program": "dft", "energy_above_hull_meV_per_atom": 0, "band_gap_eV": 2.9, "band_gap_with_spin_orbit_eV": 2.9, "magnetic_order": "antiferromagnetic"}, "notes_on_the_results": {"notes": ["With 2% less and more volume (steps of 0.02 in ln V), and the shape and atoms relaxed, in the same magnetic order, the pressure changes by +2.75 and −2.55 GPa, which is a bulk modulus of 132 GPa. Each 1% of volume changes a by 0.30% and c by 0.39%.", "The r²SCAN+U gap changes by +106 meV when squeezed and by −100 meV when stretched, so dE/d ln V is −5.15 eV and dE/dP is 38.9 meV per GPa.", "The least direct gap changes by +105 meV when squeezed and by −99 meV when stretched, so its dE/d ln V is −5.12 eV and its dE/dP is 38.7 meV per GPa.", "The integral of the spin density's size, which is 0.27 μB per atom, changes by −0.03% when squeezed and by +0.03% when stretched, so d ln m/d ln V is 0.02."]}, "run_times": {"this_property": ["r²SCAN+U relaxation in a fixed cell, 5 runs (36 atoms, 108 k-points, spin-polarised): from 59 s (2 steps) to 2.1 min (6 steps) on 16 vCPUs (AMD EPYC), summing to 8.3 min.", "r²SCAN+U single point with band energies, 3 runs (36 atoms, 108 k-points, bands at 31 k-points, spin-polarised): 59 to 65 s each on 16 vCPUs (AMD EPYC), summing to 3.0 min.", "Together these used 3.0 vCPU-hours."]}}